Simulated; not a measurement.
{"formula": "Ca3Al2TiO8", "space_group": "P2_1", "property": "electric field gradients and quadrupole couplings", "method": {"name": "r²SCAN", "program": "dft", "known_error": "In our tests on 74 crystals, 83 quadrupole couplings of various elements lay typically 10% from the measured ones, and within 25% four times in five, though small ones can be far off."}, "notes": ["The gradients are for atoms at rest. Vzz is the tensor's principal value of largest size. A coupling is the size of eQVzz/h, for the isotope's tabulated quadrupole moment Q (Stone, IAEA, INDC(NDS)-0833, 2021). A site's number counts its element's sites in the structure's order.", "The remaining notes are on the crystal's structure and ground state.", "In a wide-gap oxide of Ti, V, Nb, Ta, Mo or W, the gap in r²SCAN is typically 0 to 15% below the measured edge of absorption, by our tests."], "caution": "Some of these results are doubtful; see the notes after them.", "values": {"sites": {"Ca1": {"Vzz_1e21_V_per_m2": 2.77, "asymmetry": 0.83, "isotope": "43Ca", "quadrupole_coupling_size_MHz": 2.74, "highest_NQR_line_MHz": 0.543}, "Ca2": {"Vzz_1e21_V_per_m2": 2.9, "asymmetry": 0.74, "isotope": "43Ca", "quadrupole_coupling_size_MHz": 2.86, "highest_NQR_line_MHz": 0.578}, "Ca3": {"Vzz_1e21_V_per_m2": -0.97, "asymmetry": 0.81, "isotope": "43Ca", "quadrupole_coupling_size_MHz": 0.957, "highest_NQR_line_MHz": 0.191}, "Al1": {"Vzz_1e21_V_per_m2": 1.04, "asymmetry": 0.39, "Vzz_axis": "towards a neighbouring O", "isotope": "27Al", "quadrupole_coupling_size_MHz": 3.69, "highest_NQR_line_MHz": 1.08}, "Al2": {"Vzz_1e21_V_per_m2": -2.67, "asymmetry": 0.13, "Vzz_axis": "along c", "isotope": "27Al", "quadrupole_coupling_size_MHz": 9.48, "highest_NQR_line_MHz": 2.83}, "Ti": {"Vzz_1e21_V_per_m2": 3.41, "asymmetry": 0.41, "isotope": "49Ti", "quadrupole_coupling_size_MHz": 20.3, "highest_NQR_line_MHz": 4.29}, "O1": {"Vzz_1e21_V_per_m2": 2.48, "asymmetry": 0.25, "isotope": "17O", "quadrupole_coupling_size_MHz": 1.53, "highest_NQR_line_MHz": 0.455}, "O2": {"Vzz_1e21_V_per_m2": 2.47, "asymmetry": 0.4, "isotope": "17O", "quadrupole_coupling_size_MHz": 1.53, "highest_NQR_line_MHz": 0.446}, "O3": {"Vzz_1e21_V_per_m2": 3.35, "asymmetry": 0.63, "isotope": "17O", "quadrupole_coupling_size_MHz": 2.08, "highest_NQR_line_MHz": 0.584}, "O4": {"Vzz_1e21_V_per_m2": 3.96, "asymmetry": 0.51, "isotope": "17O", "quadrupole_coupling_size_MHz": 2.45, "highest_NQR_line_MHz": 0.703}, "O5": {"Vzz_1e21_V_per_m2": 1.85, "asymmetry": 0.62, "isotope": "17O", "quadrupole_coupling_size_MHz": 1.14, "highest_NQR_line_MHz": 0.323}, "O6": {"Vzz_1e21_V_per_m2": 3.48, "asymmetry": 0.75, "isotope": "17O", "quadrupole_coupling_size_MHz": 2.16, "highest_NQR_line_MHz": 0.595}, "O7": {"Vzz_1e21_V_per_m2": 2.43, "asymmetry": 0.22, "isotope": "17O", "quadrupole_coupling_size_MHz": 1.5, "highest_NQR_line_MHz": 0.447}, "O8": {"Vzz_1e21_V_per_m2": 2.45, "asymmetry": 0.06, "isotope": "17O", "quadrupole_coupling_size_MHz": 1.52, "highest_NQR_line_MHz": 0.455}}}, "structure": {"cell": {"a": 5.45, "b": 5.316, "c": 10.895, "beta": 90.22}, "sites": [["Ca", "2a", 0.2199, 0, 0.1863], ["Ca", "2a", 0.2231, 0.9976, 0.8121], ["Ca", "2a", 0.2353, 0.9877, 0.5005], ["Al", "2a", 0.2563, 0.4907, 0.6747], ["Al", "2a", 0.3246, 0.5387, 0.9977], ["Ti", "2a", 0.2635, 0.4908, 0.3354], ["O", "2a", 0.0044, 0.7366, 0.6545], ["O", "2a", 0.0055, 0.2424, 0.6549], ["O", "2a", 0.1797, 0.4706, 0.136], ["O", "2a", 0.1909, 0.4778, 0.8548], ["O", "2a", 0.3163, 0.4895, 0.5028], ["O", "2a", 0.3925, 0.8693, 0.0002], ["O", "2a", 0.495, 0.7407, 0.6966], ["O", "2a", 0.4967, 0.7466, 0.3029]], "relaxed_in": "r²SCAN", "starting_structure": "a guess, made by putting other elements into another crystal's structure, and relaxing or resizing it with learned potentials"}, "ground_state": {"method": "r²SCAN", "program": "dft", "energy_above_hull_meV_per_atom": 0, "magnetic_order": "none"}, "notes_on_the_results": {"notes": ["By Löwdin's projections, Al1's p orbital along the axis of Vzz holds 0.45 electrons, and the two across it 0.46 each on average; Al2's p orbital along the axis of Vzz holds 0.45 electrons, and the two across it 0.42 each on average. These counts move charge from anions to cations, so they compare only between sites with like neighbours, and to about 0.03 electron. In our tests an imbalance of under 0.2 electron followed the gradient poorly.", "Where the asymmetry is near 1, Vzz's sign and axis say little."]}, "run_times": {"this_property": ["r²SCAN single point with electric field gradients (28 atoms, 120 k-points): 15 s on 16 vCPUs (AMD EPYC).", "r²SCAN single point (28 atoms, 120 k-points): 21 s on 16 vCPUs (AMD EPYC).", "Together these used 9.6 vCPU-minutes."]}}